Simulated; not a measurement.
{"material": "amorphous Sb₃₂S₆₈", "nominal_atomic_percent": {"S": 68.0, "Sb": 32.0}, "how_its_cells_were_made": "A learned potential (a NEP) cooled 6 melts of about 100 atoms (starting temperature 1200 K) at 0.7 K/ps, under 0.3 GPa, and another, PET-MAD, annealed them. VASP, in r²SCAN+rVV10 without spin, then relaxed each glass's atoms and volume at 0 K. The melts were cooled under a load, which was chosen to bring six trial glasses near their measured densities. So fast a quench leaves more disorder than a real glass has, and the composition may really crystallise or unmix.", "cell": "Number 4 of 6. One cell's values scatter about the glass's.", "atoms_in_the_cell": {"S": 68, "Sb": 32}, "structure": {"method": "A learned potential's quench, last relaxed in r²SCAN+rVV10 by our DFT code.", "cubic_cell_side_angstrom": 13.89, "positions_angstrom": {"S": [[5.32, 5.86, 7.56], [8.48, 11.74, 6.07], [4.19, 4.15, 10.34], [5.47, 0.77, 10.14], [5.42, 5.62, 3.9], [3.38, 8.17, 7.08], [8.87, 8.26, 13.83], [0.56, 7.57, 11.53], [3.33, 12.74, 11.86], [7.77, 10.68, 3.07], [9.76, 12.95, 6.95], [7.11, 8.52, 9.14], [5.98, 0.28, 2.92], [0.81, 9.84, 0.39], [6.47, 8.55, 5.15], [12.43, 8.78, 3.35], [0.43, 1.84, 0.92], [6.96, 2.8, 5.27], [3.07, 0.56, 12.89], [13.79, 12.89, 12.52], [1.01, 4.31, 3.97], [10.33, 7.13, 6.53], [2.24, 8.16, 3.5], [12.41, 12.4, 1.84], [11.06, 13.06, 10.23], [9.23, 6.14, 10.04], [3.91, 10.05, 9.99], [0.19, 4.06, 10.11], [12.55, 0.9, 7.39], [1.71, 7.57, 9.81], [8.31, 11.51, 1.28], [12.18, 4.58, 10.4], [2.17, 13.63, 6.54], [10.65, 1.44, 13.81], [0.91, 3.09, 11.83], [11.8, 9.92, 12.01], [0.52, 12.2, 9.1], [9.21, 7.06, 3.5], [2.33, 1.52, 9.45], [0.09, 0.9, 4.18], [5.26, 13.45, 6.29], [2.12, 4.59, 7.63], [3.53, 2.49, 4.75], [10.55, 7.33, 0.65], [7.67, 6.58, 13.35], [12.19, 3.88, 6.08], [8.17, 3.56, 1.75], [2.41, 9.87, 6.53], [11.7, 7.39, 8.05], [0.78, 5.52, 0.78], [11.94, 9.4, 8.34], [7.0, 2.44, 12.68], [12.31, 10.16, 6.49], [8.69, 0.7, 7.39], [7.36, 3.43, 9.03], [9.67, 0.93, 3.54], [3.82, 7.23, 0.59], [6.87, 11.89, 9.3], [10.88, 2.91, 10.16], [11.64, 3.96, 2.42], [8.19, 12.8, 12.27], [4.01, 3.71, 0.05], [6.28, 9.86, 12.61], [4.35, 10.6, 1.48], [11.25, 6.53, 12.8], [1.24, 11.34, 3.79], [3.63, 8.05, 10.4], [0.33, 6.99, 6.25]], "Sb": [[12.72, 5.44, 4.26], [9.6, 4.21, 8.47], [0.51, 2.74, 5.94], [3.45, 10.25, 4.07], [7.81, 0.94, 10.83], [7.98, 10.34, 10.8], [2.6, 5.58, 13.03], [3.37, 9.39, 13.5], [9.3, 5.04, 12.32], [2.86, 13.02, 9.14], [6.99, 6.16, 5.68], [13.25, 3.77, 13.7], [11.37, 12.34, 12.62], [9.58, 3.45, 3.76], [7.27, 0.3, 5.05], [13.15, 0.37, 9.74], [3.69, 0.06, 4.45], [3.92, 2.94, 8.07], [6.42, 5.69, 9.77], [6.22, 12.03, 13.8], [13.75, 13.09, 5.94], [0.76, 12.33, 0.95], [0.39, 9.12, 4.95], [2.56, 6.08, 5.55], [10.38, 8.97, 4.75], [12.22, 1.11, 2.03], [5.6, 10.12, 8.09], [0.29, 10.12, 11.76], [8.56, 1.13, 1.17], [5.53, 3.14, 3.28], [4.63, 2.29, 11.98], [7.15, 8.26, 2.76]]}}, "density": {"method": "The volume that VASP's r²SCAN+rVV10 gave after the learned potential's quench.", "known_error": "It was about 4% under the measured density in 32 chalcogenide glasses and films.", "g_per_cm3": 3.77}, "thermal_conductivity": {"method": "Calculated by the harmonic theory of Allen and Feldman, in r²SCAN+rVV10 without spin, by our plane-wave PAW DFT code. That relaxed the cell's atoms again at its volume, to 0.003 eV/Å, and found its force constants by perturbation theory, at 300 eV and Γ. They were interpolated to 4×4×4 wavevectors, with the long-ranged forces of the Born charges. A mode's diffusivity sums its couplings to the others by the heat flux, and we gave that sum's delta function a Gaussian's standard deviation of 0.51 meV, which is four spacings of the lower half of the modes. The modes have Bose–Einstein statistics, and the structure is frozen at every temperature. Anharmonicity, the long free paths of sound waves, any electrons' heat and a film's interfaces are left out.", "known_error": "It usually reads low, and it failed its check on changes. For about 35 chalcogenide glasses and films at room temperature, it gave a median of about 0.75 of the measured value, and 0.6 to 1.15 for eight in ten. Most bulk selenides read about 0.7, as did Ge₂Sb₂Te₅, the best-measured film, while one laboratory's films and two Te-rich glasses mostly read high. It followed the changes among bulk Ge–Ga–Se glasses, but among like tellurides it did worse than assuming none. Other temperatures are unchecked, and many such glasses soften or crystallise below 600 K.", "at_300_k_w_per_m_k": 0.207, "along_x_y_and_z_at_300_k_w_per_m_k": [0.22, 0.21, 0.191], "by_temperature_w_per_m_k": {"100 K": 0.165, "150 K": 0.186, "200 K": 0.197, "250 K": 0.203, "300 K": 0.207, "400 K": 0.211, "500 K": 0.212, "600 K": 0.213}}, "run_times": ["r²SCAN+rVV10 relaxation, perturbation theory with a field and Allen–Feldman sums in our DFT code (100 atoms): 572 s on 16 vCPUs (AMD EPYC)."]}